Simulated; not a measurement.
{"formula": "Ba6SrCa5", "space_group": "C2/m", "property": "Bader charges", "method": {"name": "r²SCAN, with Bader's analysis of the density", "program": "our DFT code", "known_error": "In our tests on over 100 crystals, our DFT code's and VASP's mean charges of an element differed by 0.01 e in the median, and by about 0.3 e at most, in perchlorates, where our DFT code's match a calculation with all the electrons."}, "notes": ["Sites are numbered by element in the order of the structure's list, and are given only where an element's atoms differ by 0.05 e or more.", "A Bader charge is not an oxidation state: in a salt it's usually smaller, and in an alloy it also counts how the atoms share the space.", "Our own script averages the atoms' charges, and gives any maximum of the density on a bond between two like atoms of a non-metal or metalloid to those atoms."], "caution": "Some of these results are doubtful; see the notes after them.", "structure": {"cell": {"a": 7.442, "b": 12.865, "c": 14.143, "beta": 100}, "sites": [["Ba", "4i", 0.2525, 0, 0.746], ["Ba", "8j", 0.2475, 0.3321, 0.745], ["Sr", "2a", 0, 0, 0], ["Ca", "2d", 0, 0.5, 0.5], ["Ca", "4g", 0, 0.3333, 0], ["Ca", "4h", 0, 0.1664, 0.5]], "relaxed_in": "r²SCAN", "starting_structure": "a calculated one from the Alexandria database"}, "values": {"mean_charges_e": null}, "ground_state": {"method": "r²SCAN", "program": "our DFT code", "energy_above_hull_meV_per_atom": 48, "magnetic_order": "antiferromagnetic"}, "notes_on_the_results": {"notes": ["A run for this analysis departs from the ground state's: a moment differs by 0.27 μB. So one of the two isn't converged, or they are in different states. For that reason its figures, which follow, don't count as the crystal's values.", "Bader charges, in e, as each element's mean: Ba +0.39, Sr +0.20 and Ca −0.51.", "Where an element's atoms differ, their charges by site are: Ca1 −0.45, Ca2 −0.60 and Ca3 −0.45.", "The atoms' regions have mean volumes, in Å³, of: Ba 50.3, Sr 52.2 and Ca 62.5.", "The remaining notes are on the crystal's structure and ground state.", "Another structure of this formula, one from Alexandria in space group Cmmm, lies 25 meV per atom below the crystal.", "DFT often gives a metal weak moments that the real one lacks, so this one's may not be real."]}, "run_times": {"this_property": ["Our DFT code, r²SCAN single point with Bader charges, 2 runs (24 atoms, 80 k-points, spin-polarised): 13 to 36 min each on 16 vCPUs (AMD EPYC)."]}}